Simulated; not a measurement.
{"formula": "AgInTeS4", "space_group": "Imma", "property": "phonon spectrum", "method": {"name": "harmonic phonons by finite displacements in r²SCAN", "program": "Our DFT code for the forces and phonopy 4.13 for the interpolation, with our own scripts for the force constants and sums", "known_error": "In our tests of r²SCAN, 11 of 136 crystals with a measured structure had an imaginary mode, and in 7 crystals whose lowest mode was at 20i to 73i cm⁻¹, VASP's lay within 9 cm⁻¹ of it."}, "notes": ["The force constants are from frozen waves at 5 distinct wavevectors, on a superlattice that is at least 15 Å across.", "The LO–TO splitting is from Born charges and ε∞ found by perturbation theory in our DFT code with r²SCAN.", "The zone's boundary is listed only where a wave doubles the cell.", "The dispersion's lines are in the reciprocal axes of the conventional cell, and run from Γ up to the wave that doubles the primitive cell. A point with * is interpolated, which is least sure for the lowest branches, and can make a real mode imaginary. At ζ = 0 the longitudinal modes have their shift for that direction.", "A negative frequency is an imaginary one.", "Wavevectors q are in the reciprocal axes of the conventional cell.", "The values leave out spin–orbit coupling.", "The remaining notes are on the crystal's structure and ground state.", "r²SCAN puts Cu's and Ag's filled d levels too high, so such a compound's gap is typically 0.6 to 1.1 eV too narrow, and can close."], "caution": "Some of these results are doubtful; see the notes after them.", "structure": {"cell": {"a": 7.687, "b": 7.766, "c": 11.108}, "sites": [["Ag", "4e", 0, 0.25, 0.6361], ["In", "4c", 0.25, 0.25, 0.25], ["Te", "4a", 0, 0, 0], ["S", "8h", 0, 0.0213, 0.2416], ["S", "8i", 0.2429, 0.25, 0.0088]], "relaxed_in": "r²SCAN", "starting_structure": "a calculated one from the Alexandria database"}, "values": {"has_imaginary_modes": true, "most_imaginary_frequency_cm-1": -114, "most_imaginary_at": "q = (1/2, 0, 1/2)", "highest_frequency_cm-1": 321, "optical_frequencies_at_gamma_cm-1": [-98, -25, 47, 56, 56, 57, 62, 63, 72, 74, 77, 81, 95, 125, 132, 134, 160, 161, 168, 171, 195, 197, 201, 202, 209, 222, 224, 227, 234, 234, 252, 277, 280, 281, 282, 287, 294, 317, 320], "frequencies_at_zone_boundary_cm-1": {"q = (1/2, 0, 1/2)": [-114, -54, 31, 36, 47, 48, 54, 57, 65, 65, 69, 75, 84, 97, 105, 108, 120, 123, 135, 143, 149, 156, 182, 184, 206, 209, 216, 218, 222, 234, 237, 244, 251, 253, 272, 273, 274, 280, 283, 300, 318, 320], "q = (0, 0, 1)": [-112, -72, 41, 44, 44, 48, 63, 63, 68, 70, 72, 90, 93, 97, 97, 99, 116, 118, 128, 130, 147, 154, 172, 183, 196, 221, 221, 224, 227, 240, 246, 255, 256, 260, 263, 272, 277, 284, 284, 285, 312, 317], "q = (0, 1/2, 1/2)": [32, 34, 47, 48, 50, 58, 66, 68, 73, 74, 75, 82, 95, 99, 108, 109, 122, 123, 129, 135, 149, 171, 176, 190, 190, 203, 204, 218, 232, 243, 246, 249, 252, 257, 269, 270, 275, 278, 284, 307, 312, 317], "q = (1/2, 1/2, 0)": [41, 41, 45, 45, 63, 63, 69, 69, 72, 72, 92, 92, 100, 100, 108, 108, 119, 119, 146, 146, 168, 168, 175, 175, 192, 192, 220, 220, 229, 229, 249, 249, 256, 256, 265, 265, 276, 276, 296, 296, 309, 309]}, "dispersion_cm-1": {"(ζ, 0, 0)": {"ζ = 0": [-98, -25, 0, 0, 0, 47, 56, 56, 57, 62, 63, 72, 74, 77, 81, 95, 132, 134, 135, 160, 161, 168, 171, 197, 197, 201, 202, 209, 224, 227, 234, 234, 252, 254, 277, 280, 281, 282, 294, 297, 317, 320], "ζ = 1/2*": [-105, -56, 35, 44, 45, 48, 58, 58, 59, 66, 76, 81, 83, 84, 97, 109, 119, 125, 134, 139, 147, 165, 178, 185, 201, 208, 215, 216, 230, 231, 236, 242, 244, 259, 269, 273, 277, 281, 283, 301, 315, 320], "ζ = 1": [-112, -72, 41, 44, 44, 48, 63, 63, 68, 70, 72, 90, 93, 97, 97, 99, 116, 118, 128, 130, 147, 154, 172, 183, 196, 221, 221, 224, 227, 240, 246, 255, 256, 260, 263, 272, 277, 284, 284, 285, 312, 317]}, "(0, ζ, 0)": {"ζ = 0": [-98, 0, 0, 0, 47, 56, 56, 57, 62, 63, 68, 72, 77, 81, 95, 125, 128, 132, 160, 161, 168, 171, 195, 197, 201, 202, 209, 222, 224, 227, 232, 234, 234, 252, 277, 280, 281, 282, 287, 306, 317, 320], "ζ = 1/2*": [30, 42, 45, 47, 55, 59, 66, 67, 67, 68, 84, 89, 90, 94, 100, 118, 127, 136, 144, 145, 148, 159, 177, 179, 190, 195, 203, 219, 227, 238, 242, 253, 258, 258, 270, 274, 276, 280, 284, 307, 312, 312], "ζ = 1": [-112, -72, 41, 44, 44, 48, 63, 63, 68, 70, 72, 90, 93, 97, 97, 99, 116, 118, 128, 130, 147, 154, 172, 183, 196, 221, 221, 224, 227, 240, 246, 255, 256, 260, 263, 272, 277, 284, 284, 285, 312, 317]}, "(0, 0, ζ)": {"ζ = 0": [-98, -25, 0, 0, 0, 47, 56, 56, 57, 62, 64, 72, 74, 77, 81, 95, 125, 134, 147, 161, 168, 171, 178, 195, 197, 202, 205, 222, 224, 227, 234, 234, 252, 253, 277, 281, 282, 287, 290, 294, 320, 320], "ζ = 1/2*": [-105, -48, 27, 29, 45, 53, 58, 60, 63, 64, 67, 73, 73, 90, 91, 94, 118, 128, 140, 146, 162, 170, 170, 178, 196, 214, 216, 221, 222, 232, 240, 243, 254, 261, 272, 277, 281, 284, 287, 290, 317, 319], "ζ = 1": [-112, -72, 41, 44, 44, 48, 63, 63, 68, 70, 72, 90, 93, 97, 97, 99, 116, 118, 128, 130, 147, 154, 172, 183, 196, 221, 221, 224, 227, 240, 246, 255, 256, 260, 263, 272, 277, 284, 284, 285, 312, 317]}}, "density_of_states": {"bin_width_cm-1": 20, "percent_of_modes": [0, 3, 9, 12, 7, 6, 6, 5, 4, 5, 5, 6, 9, 8, 5, 6, 0], "percent_imaginary": 2.1}, "mean_frequency_cm-1": null, "zero_point_energy_meV_per_atom": null, "vibrational_entropy_J_per_K_mol_atoms": null, "isochoric_heat_capacity_J_per_K_mol_atoms": null}, "ground_state": {"method": "r²SCAN", "program": "our DFT code", "energy_above_hull_meV_per_atom": 35, "magnetic_order": "none"}, "notes_on_the_results": {"notes": ["There are imaginary modes at 3 of the 5 wavevectors that were calculated. The lowest calculated mode is 114i cm⁻¹ at q = (1/2, 0, 1/2). It has 68% of its kinetic energy on S and 32% on Te. S moves furthest. So the crystal would distort at 0 K, unless zero-point motion prevents it. Heat can make such a structure stable, which harmonic phonons can't show.", "The optical frequencies at Γ are without the shift of the longitudinal modes, which takes none above the highest.", "The sums over the modes don't count as values, since they need every mode to be real. With every imaginary mode, which is 2.1% of all, taken as a real one of the same size, the sums over the zone give a mean frequency of 164 cm⁻¹, a zero-point energy of 30.6 meV per atom, and at 298 K an entropy of 36.3 and a heat capacity of 23.4 J/(K·mol of atoms)."]}, "run_times": {"this_property": ["Our DFT code, r²SCAN single point (14 atoms, 6×6×6 k-mesh): 32 s on 4 vCPUs (AMD EPYC).", "Our DFT code, r²SCAN single point, 64 runs: from 27 s (14 atoms, 6×6×6 k-mesh) to 64 s (28 atoms, 108 k-points) on 16 vCPUs (AMD EPYC), summing to 52 min.", "Our DFT code, r²SCAN DFPT permittivity and Born charges with their ground state (14 atoms, 72 k-points, further k-points of its own for the field's response): 55 s on 16 vCPUs (AMD EPYC).", "phonopy, phonon spectrum and thermal properties from given force constants (14 atoms): 6 s on 4 vCPUs (AMD EPYC).", "phonopy, phonon density of states from given force constants (14 atoms): 4 s on 4 vCPUs (AMD EPYC).", "phonopy, phonon dispersion from given force constants (14 atoms): 2 s on 4 vCPUs (AMD EPYC).", "Together these used 14 vCPU-hours."]}}